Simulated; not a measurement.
{"series": "Responses to fields and strains: AlN with 4 Zn on cation sites and 4 Si on cation sites, in a cell of 48 formula units, as a film", "what_changes": "the strain", "about": "These values are gathered from the members' own records, and the series may have further members that aren't given here. A pair of members is compared in the methods that have both. The methods disagree on it if two put it in opposite orders, each by more than any stated margin, and it's otherwise too close to tell if one is within that margin. Signs are counted likewise. A percentage is null where the mean size is within the margin. Agreement between methods doesn't show that they're right.", "quantities": [{"quantity": "the wurtzite phase's static permittivity along c", "methods_and_checks": ["DFT, for one domain at 0 K, from structures that the learned potential PET-MAD proposed. Each functional has its own relaxations. Against measurements, the static permittivity of stress-free cells in r²SCAN+rVV10 had errors of −35 to +15% (9 values) in AlN and its alloys."], "members": [{"member": "-3%", "r²SCAN+rVV10": 9.05, "r²SCAN": 9.1, "PBEsol": 9.67, "LDA": 9.41}, {"member": "-2%", "r²SCAN+rVV10": 9.2, "r²SCAN": 9.25, "PBEsol": 9.84, "LDA": 9.56}, {"member": "-1%", "r²SCAN+rVV10": 9.36, "r²SCAN": 9.4, "PBEsol": 10.02, "LDA": 9.74}, {"member": "0%", "r²SCAN+rVV10": 9.54, "r²SCAN": 9.57, "PBEsol": 10.23, "LDA": 9.94}, {"member": "1%", "r²SCAN+rVV10": 9.73, "r²SCAN": 9.76, "PBEsol": 10.46, "LDA": 10.17}, {"member": "2%", "r²SCAN+rVV10": 9.94, "r²SCAN": 9.96, "PBEsol": 10.72, "LDA": 10.42}, {"member": "3%", "r²SCAN+rVV10": 10.18, "r²SCAN": 10.18, "PBEsol": 11.03, "LDA": 10.72}], "agreement": {"margin": 0.05, "all methods": {"on_each_member's_sign": {"agree": 7, "disagree": 0}, "on_each_pair's_order": {"agree": 21, "disagree": 0}}, "r²SCAN against r²SCAN+rVV10": {"on_each_member's_sign": {"agree": 7, "disagree": 0}, "on_each_pair's_order": {"agree": 21, "disagree": 0}, "mean_difference": 0.0314, "mean_absolute_difference_as_percent_of_the_mean_size": 0.3, "mean_absolute_difference_in_changes_between_members_as_percent_of_their_mean_size": 4.2}, "PBEsol against r²SCAN+rVV10": {"on_each_member's_sign": {"agree": 7, "disagree": 0}, "on_each_pair's_order": {"agree": 21, "disagree": 0}, "mean_difference": 0.71, "mean_absolute_difference_as_percent_of_the_mean_size": 7.4, "mean_absolute_difference_in_changes_between_members_as_percent_of_their_mean_size": 19.8}, "LDA against r²SCAN+rVV10": {"on_each_member's_sign": {"agree": 7, "disagree": 0}, "on_each_pair's_order": {"agree": 21, "disagree": 0}, "mean_difference": 0.423, "mean_absolute_difference_as_percent_of_the_mean_size": 4.4, "mean_absolute_difference_in_changes_between_members_as_percent_of_their_mean_size": 16.0}}}, {"quantity": "the wurtzite phase's e33, in C/m²", "methods_and_checks": ["DFT, for one domain at 0 K, from structures that the learned potential PET-MAD proposed. Each functional has its own relaxations. Against measurements, the constants e of stress-free cells in r²SCAN+rVV10 had errors of −13 to +24% (14 values) in AlN and its alloys."], "members": [{"member": "-3%", "r²SCAN+rVV10": 0.92, "r²SCAN": 0.87, "PBEsol": 0.97, "LDA": 1.04}, {"member": "-2%", "r²SCAN+rVV10": 1.06, "r²SCAN": 1.02, "PBEsol": 1.13, "LDA": 1.19}, {"member": "-1%", "r²SCAN+rVV10": 1.22, "r²SCAN": 1.17, "PBEsol": 1.29, "LDA": 1.36}, {"member": "0%", "r²SCAN+rVV10": 1.4, "r²SCAN": 1.34, "PBEsol": 1.48, "LDA": 1.54}, {"member": "1%", "r²SCAN+rVV10": 1.58, "r²SCAN": 1.53, "PBEsol": 1.68, "LDA": 1.75}, {"member": "2%", "r²SCAN+rVV10": 1.79, "r²SCAN": 1.73, "PBEsol": 1.9, "LDA": 1.97}, {"member": "3%", "r²SCAN+rVV10": 2.03, "r²SCAN": 1.96, "PBEsol": 2.16, "LDA": 2.23}], "agreement": {"margin": 0.015, "all methods": {"on_each_member's_sign": {"agree": 7, "disagree": 0}, "on_each_pair's_order": {"agree": 21, "disagree": 0}}, "r²SCAN against r²SCAN+rVV10": {"on_each_member's_sign": {"agree": 7, "disagree": 0}, "on_each_pair's_order": {"agree": 21, "disagree": 0}, "mean_difference": -0.0543, "mean_absolute_difference_as_percent_of_the_mean_size": 3.8, "mean_absolute_difference_in_changes_between_members_as_percent_of_their_mean_size": 2.3}, "PBEsol against r²SCAN+rVV10": {"on_each_member's_sign": {"agree": 7, "disagree": 0}, "on_each_pair's_order": {"agree": 21, "disagree": 0}, "mean_difference": 0.0871, "mean_absolute_difference_as_percent_of_the_mean_size": 6.1, "mean_absolute_difference_in_changes_between_members_as_percent_of_their_mean_size": 6.8}, "LDA against r²SCAN+rVV10": {"on_each_member's_sign": {"agree": 7, "disagree": 0}, "on_each_pair's_order": {"agree": 21, "disagree": 0}, "mean_difference": 0.154, "mean_absolute_difference_as_percent_of_the_mean_size": 10.8, "mean_absolute_difference_in_changes_between_members_as_percent_of_their_mean_size": 7.2}}}, {"quantity": "the wurtzite phase's d33 with its plane clamped, in pm/V", "methods_and_checks": ["DFT, for one domain at 0 K, from structures that the learned potential PET-MAD proposed. Each functional has its own relaxations. Against measurements, the constants d of stress-free cells in r²SCAN+rVV10 had errors of −22 to +28% (9 values) in AlN and its alloys."], "members": [{"member": "-3%", "r²SCAN+rVV10": 1.97, "r²SCAN": 1.88, "PBEsol": 2.24, "LDA": 2.27}, {"member": "-2%", "r²SCAN+rVV10": 2.43, "r²SCAN": 2.34, "PBEsol": 2.77, "LDA": 2.79}, {"member": "-1%", "r²SCAN+rVV10": 2.99, "r²SCAN": 2.89, "PBEsol": 3.41, "LDA": 3.41}, {"member": "0%", "r²SCAN+rVV10": 3.67, "r²SCAN": 3.54, "PBEsol": 4.2, "LDA": 4.18}, {"member": "1%", "r²SCAN+rVV10": 4.49, "r²SCAN": 4.35, "PBEsol": 5.18, "LDA": 5.14}, {"member": "2%", "r²SCAN+rVV10": 5.53, "r²SCAN": 5.35, "PBEsol": 6.43, "LDA": 6.36}, {"member": "3%", "r²SCAN+rVV10": 6.88, "r²SCAN": 6.64, "PBEsol": 8.1, "LDA": 8.01}], "agreement": {"margin": 0.05, "all methods": {"on_each_member's_sign": {"agree": 7, "disagree": 0}, "on_each_pair's_order": {"agree": 21, "disagree": 0}}, "r²SCAN against r²SCAN+rVV10": {"on_each_member's_sign": {"agree": 7, "disagree": 0}, "on_each_pair's_order": {"agree": 21, "disagree": 0}, "mean_difference": -0.139, "mean_absolute_difference_as_percent_of_the_mean_size": 3.5, "mean_absolute_difference_in_changes_between_members_as_percent_of_their_mean_size": 3.0}, "PBEsol against r²SCAN+rVV10": {"on_each_member's_sign": {"agree": 7, "disagree": 0}, "on_each_pair's_order": {"agree": 21, "disagree": 0}, "mean_difference": 0.624, "mean_absolute_difference_as_percent_of_the_mean_size": 15.6, "mean_absolute_difference_in_changes_between_members_as_percent_of_their_mean_size": 18.9}, "LDA against r²SCAN+rVV10": {"on_each_member's_sign": {"agree": 7, "disagree": 0}, "on_each_pair's_order": {"agree": 21, "disagree": 0}, "mean_difference": 0.6, "mean_absolute_difference_as_percent_of_the_mean_size": 15.0, "mean_absolute_difference_in_changes_between_members_as_percent_of_their_mean_size": 16.3}}}, {"quantity": "the wurtzite phase's thickness coupling kt², in %", "methods_and_checks": ["DFT, for one domain at 0 K, from structures that the learned potential PET-MAD proposed. Each functional has its own relaxations. Against measurements, the coupling of stress-free cells in r²SCAN+rVV10 had errors of −4 to +94% (7 values) in AlN and its alloys."], "members": [{"member": "-3%", "r²SCAN+rVV10": 2.2, "r²SCAN": 2.0, "PBEsol": 2.5, "LDA": 2.8}, {"member": "-2%", "r²SCAN+rVV10": 3.1, "r²SCAN": 2.8, "PBEsol": 3.5, "LDA": 3.8}, {"member": "-1%", "r²SCAN+rVV10": 4.2, "r²SCAN": 3.9, "PBEsol": 4.7, "LDA": 5.1}, {"member": "0%", "r²SCAN+rVV10": 5.7, "r²SCAN": 5.3, "PBEsol": 6.4, "LDA": 6.8}, {"member": "1%", "r²SCAN+rVV10": 7.6, "r²SCAN": 7.1, "PBEsol": 8.6, "LDA": 9.1}, {"member": "2%", "r²SCAN+rVV10": 10.1, "r²SCAN": 9.5, "PBEsol": 11.4, "LDA": 12.0}, {"member": "3%", "r²SCAN+rVV10": 13.4, "r²SCAN": 12.6, "PBEsol": 15.2, "LDA": 15.9}], "agreement": {"margin": 0.15, "all methods": {"on_each_member's_sign": {"agree": 7, "disagree": 0}, "on_each_pair's_order": {"agree": 21, "disagree": 0}}, "r²SCAN against r²SCAN+rVV10": {"on_each_member's_sign": {"agree": 7, "disagree": 0}, "on_each_pair's_order": {"agree": 21, "disagree": 0}, "mean_difference": -0.443, "mean_absolute_difference_as_percent_of_the_mean_size": 6.7, "mean_absolute_difference_in_changes_between_members_as_percent_of_their_mean_size": 5.1}, "PBEsol against r²SCAN+rVV10": {"on_each_member's_sign": {"agree": 7, "disagree": 0}, "on_each_pair's_order": {"agree": 21, "disagree": 0}, "mean_difference": 0.857, "mean_absolute_difference_as_percent_of_the_mean_size": 13.0, "mean_absolute_difference_in_changes_between_members_as_percent_of_their_mean_size": 13.3}, "LDA against r²SCAN+rVV10": {"on_each_member's_sign": {"agree": 7, "disagree": 0}, "on_each_pair's_order": {"agree": 21, "disagree": 0}, "mean_difference": 1.31, "mean_absolute_difference_as_percent_of_the_mean_size": 19.9, "mean_absolute_difference_in_changes_between_members_as_percent_of_their_mean_size": 17.1}}}, {"quantity": "the wurtzite phase's C33, in GPa", "methods_and_checks": ["DFT, for one domain at 0 K, from structures that the learned potential PET-MAD proposed. Each functional has its own relaxations. Against measurements, the stiffness of stress-free cells in r²SCAN+rVV10 had errors of −16 to +14% (19 values) in AlN and its alloys."], "members": [{"member": "-3%", "r²SCAN+rVV10": 466.0, "r²SCAN": 462.0, "PBEsol": 435.0, "LDA": 457.0}, {"member": "-2%", "r²SCAN+rVV10": 437.0, "r²SCAN": 434.0, "PBEsol": 407.0, "LDA": 428.0}, {"member": "-1%", "r²SCAN+rVV10": 409.0, "r²SCAN": 407.0, "PBEsol": 379.0, "LDA": 399.0}, {"member": "0%", "r²SCAN+rVV10": 381.0, "r²SCAN": 379.0, "PBEsol": 352.0, "LDA": 369.0}, {"member": "1%", "r²SCAN+rVV10": 353.0, "r²SCAN": 352.0, "PBEsol": 324.0, "LDA": 340.0}, {"member": "2%", "r²SCAN+rVV10": 324.0, "r²SCAN": 324.0, "PBEsol": 296.0, "LDA": 310.0}, {"member": "3%", "r²SCAN+rVV10": 294.0, "r²SCAN": 296.0, "PBEsol": 267.0, "LDA": 279.0}], "agreement": {"margin": 1.5, "all methods": {"on_each_member's_sign": {"agree": 7, "disagree": 0}, "on_each_pair's_order": {"agree": 21, "disagree": 0}}, "r²SCAN against r²SCAN+rVV10": {"on_each_member's_sign": {"agree": 7, "disagree": 0}, "on_each_pair's_order": {"agree": 21, "disagree": 0}, "mean_difference": -1.43, "mean_absolute_difference_as_percent_of_the_mean_size": 0.5, "mean_absolute_difference_in_changes_between_members_as_percent_of_their_mean_size": 3.1}, "PBEsol against r²SCAN+rVV10": {"on_each_member's_sign": {"agree": 7, "disagree": 0}, "on_each_pair's_order": {"agree": 21, "disagree": 0}, "mean_difference": -29.1, "mean_absolute_difference_as_percent_of_the_mean_size": 7.7, "mean_absolute_difference_in_changes_between_members_as_percent_of_their_mean_size": 2.1}, "LDA against r²SCAN+rVV10": {"on_each_member's_sign": {"agree": 7, "disagree": 0}, "on_each_pair's_order": {"agree": 21, "disagree": 0}, "mean_difference": -11.7, "mean_absolute_difference_as_percent_of_the_mean_size": 3.1, "mean_absolute_difference_in_changes_between_members_as_percent_of_their_mean_size": 3.9}}}]}